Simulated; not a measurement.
{"formula": "AgSeF6", "space_group": "P312", "property": "lattice thermal conductivity", "of": {"temperature_K": 300}, "method": {"name": "harmonic phonons by finite displacements in r²SCAN", "program": "Our DFT code for the forces and phonopy 4.13 for the interpolation, with our own scripts for the force constants and sums", "known_error": "In our tests of r²SCAN, 11 of 136 crystals with a measured structure had an imaginary mode, and in 7 crystals whose lowest mode was at 20i to 73i cm⁻¹, VASP's lay within 9 cm⁻¹ of it."}, "notes": ["The electrons are smeared by 0.15 eV, which weakens any anomaly that comes from the Fermi surface.", "In a metal an imaginary mode can depend on the functional: in our test on a compound without moments, one of about 70i cm⁻¹ in r²SCAN was a real 75 in PBEsol.", "The k-points can move a metal's low modes far: in our tests a denser mesh raised one by half in one metal, and made a large imaginary one real in another."], "caution": "Some of these results are doubtful; see the notes after them.", "values": {"conductivity_W_per_m_K": null}, "structure": {"cell": {"a": 5.204, "c": 5.044}, "sites": [["Ag", "1a", 0, 0, 0], ["Se", "1d", "1/3", "2/3", 0.5], ["F", "6l", 0.0478, 0.3733, 0.2831]], "relaxed_in": "r²SCAN", "starting_structure": "a calculated one from the Alexandria database"}, "ground_state": {"method": "r²SCAN", "program": "our DFT code", "energy_above_hull_meV_per_atom": 86, "magnetic_order": "none"}, "notes_on_the_results": {"notes": ["No conductivity was calculated, since the Boltzmann equation needs every phonon to be real.", "The imaginary modes weren't calculated again with more k-points, although too few can make one where the bands are steep.", "There are imaginary modes at 1 of the 4 wavevectors that were calculated. The lowest calculated mode is 86i cm⁻¹ at L. It has 92% of its kinetic energy on F. F moves furthest. So the crystal, as calculated, would distort at 0 K, unless zero-point motion prevents it. Heat can make such a structure stable, which harmonic phonons can't show.", "The remaining notes are on the crystal's structure and ground state.", "In our runs, under 1% of the halogen-rich crystals that began from a measured structure were metals without moments. So the real crystal may distort, split its valences or take moments, and have a gap, though HSE06 seldom opened one in such a metal's own structure."]}, "run_times": {"this_property": ["Our DFT code, r²SCAN single point, 40 runs: from 17 s to 46 s (both of those: 8 atoms, 864 k-points) on 16 vCPUs, summing to 21 min.", "phonopy, phonon spectrum and thermal properties from given force constants (8 atoms): 2 s on 4 vCPUs (Intel Xeon).", "phonopy, phonon density of states from given force constants (8 atoms): 2 s on 4 vCPUs (Intel Xeon).", "Together these used 5.5 vCPU-hours."]}}